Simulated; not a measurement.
{"subject": "Diffusion of one Co adatom on Al(111) with Ge in a quarter of its top layer", "series": ["Adatoms on Al(111) with Ge in a quarter of its top layer, in which the adatom changes", "Co adatoms on Al(111), with a solute in a quarter of its top layer, in which the solute changes"], "substrate": "The cell has Al₆₀Ge₄ and one adatom, in 11.28 × 11.28 Å at 60°, and is 22.4 Å high. It was cut from the fcc crystal (a = 3.990 Å in r²SCAN+rVV10), with close-packed rows along x, and its lowest 32 atoms are held. The added element's arrangement is a chosen model, p(2×2), and wasn't compared with others, such as mixed, clustered or misfitted ones. The clean slab was relaxed in each semilocal method, also from one random shake, which found nothing lower by over 0.02 eV. No other reconstruction was tried, whatever the real face does.", "method": {"r²SCAN+rVV10": "Plane-wave PAW in our DFT code, with a cutoff of 510 eV (the middle of a smooth one), 3 × 3 k-points centred on Γ, Gaussian smearing of 0.15 eV extrapolated to zero, and a dipole correction. Spin is collinear, with a free moment. Each site and saddle is converged to 0.03 eV/Å on DFT's own forces, and each saddle's DFT curvature along its path is negative or nearly zero, unless a doubt says otherwise. Forces had an SCF tolerance of 1e-6 eV an atom, which is looser than the default. Each energy had the default, and the program's search for lower electronic states.", "PBEsol": "Converged in the same way at its own lattice constant (+0.6%), with a cutoff of 420 eV. Its points began at r²SCAN+rVV10's, and it had no search of its own for other sites or paths.", "RPBE": "Converged in the same way at its own lattice constant (+1.9%), with a cutoff of 420 eV. r²SCAN+rVV10's points didn't give its barriers, so it had a search of its own, from those paths.", "search": "The learned potential PET-OMat-S v1.0.0, corrected to this case's 56 r²SCAN+rVV10 points, proposed the structures. From 9 unlike places it found 2 sites and traced 5 paths between sites, and 3 exchanges with one surface atom, of which DFT followed the lowest if it came within about 0.6 eV of the hops. Every energy here is DFT's, but which sites a saddle joins, and the stability of each point in other directions, rest on that corrected potential.", "left_out": "The energies have no zero-point or thermal part, and no spin–orbit coupling. The cell is neutral, and the surface has no defects but those named."}, "known_errors": ["No measurement on a strained, capped, alloyed or partly covered metal was compared. Against 87 measured barriers on flat faces, mostly of metals, r²SCAN+rVV10's median error is 26% (0.08 eV), more often too high than too low, which misses our mark of 20%. Between cases that share an adatom or a substrate and differ by over 0.1 eV, it has the right order in 169 of 186 pairs, with a mean error of 47% of the mean difference. The measurements have errors too, and those of different laboratories sometimes differ severalfold. On the 67 that all three have, the median errors are 25% in r²SCAN+rVV10, 26% in PBEsol and 19% in RPBE.", "Against 26 measured adsorption energies of metal atoms, nearly all on metals, r²SCAN+rVV10's median error is 26% (0.53 eV; always guessing the measured median gives 15%), and it binds too strongly in 21. That misses our mark of 10%.", "A harder search from other starts, begun on another potential, was made for 24 random cases of this sort. It changed none of 31 barriers by over 0.03 eV, and 2 more had a value in only one of the searches. Rearranged structures are only met by chance, and it met one over 0.1 eV below the usual search's lowest in 1 of those cases. In one its lowest site was 1.6 eV (20%) higher.", "In 15 random cases on flat metals, two more layers with a finer k-mesh and more vacuum changed barriers by a mean of 0.01 eV (2% of their mean size) and at most 0.03 eV, and adsorption energies by a mean of 0.04 eV (1% or less of their mean size) and at most 0.14 eV. In 1 case the larger cell gave no barrier. In one more the two cells' lowest sites were unlike structures, 2.8 eV apart.", "In 11 random cases on flat metals, a wider cell changed barriers by a mean of 0.01 eV (3% of their mean size) and at most 0.07 eV, and adsorption energies by a mean of 0.04 eV (1% of their mean size) and at most 0.11 eV. In one more the two cells' lowest sites were unlike structures, 1.1 eV apart."], "meanings": "An adsorption energy is from the clean slab and the free atom, and is negative where the atom binds. A barrier for hopping is the highest saddle on the lowest route that was found from the adatom's lowest site to a copy of it, less that site's energy. A structure counts as rearranged, and not as a site, if an atom of the slab has left its place, or if the adatom lies over 2 Å below where it would touch the slab from above (by covalent radii). In an exchange the adatom takes a surface atom's place, and that atom becomes the adatom. Its barrier also counts from the lowest site.", "doubts": ["Some of these results are doubtful; see the notes after them."], "energies_eV": {"barrier for hopping, in the easiest direction": {"r²SCAN+rVV10": 0.247, "PBEsol": 0.326}, "barrier for exchange with a surface atom": {"r²SCAN+rVV10": 0.039, "PBEsol": 0.007}, "adsorption energy": {"r²SCAN+rVV10": -3.273, "PBEsol": -4.475, "RPBE": -3.225}, "energy after an exchange, from the adatom's lowest site": {"r²SCAN+rVV10": -2.152}, "adsorption energy in the rearranged structure": {"r²SCAN+rVV10": -5.425}}, "not_found": ["RPBE has no barrier for hopping in the easiest direction, as the paths that were tried lead down into a rearranged structure."], "agreement_between_methods": ["The barrier for hopping spans 0.079 eV among these 2 methods, or 28% of their mean size.", "The adsorption energy spans 1.250 eV among these 3 methods, or 34% of their mean size.", "Of the easiest hop and exchange, exchange is lower in r²SCAN+rVV10 and PBEsol.", "They agree on the sign of each energy that more than one of them gives."], "second_code": "A repeat in VASP gives no value, as it seems to have ended in another electronic state, with a force of 1.49 eV/Å on a free atom.", "rates_per_second": {"about": "At 25, 100, 250 and 400 °C, for crossing one copy of that saddle from the site that its barrier counts from, by transition-state theory with no tunnelling or recrossing. Every method takes r²SCAN+rVV10's prefactors, which treat the adatom alone, on a held slab, as a quantum harmonic oscillator. The prefactors haven't been checked against measurements, and an error of 0.1 eV in a barrier changes a rate 49-fold at 25 °C and 5.6-fold at 400 °C.", "hopping, in the easiest direction": {"prefactor": "6.4e12, 6.3e12, 6.2e12, 6.2e12 (from vibrations of 3.3, 4.9 and 6.0 THz at the site, and 3.4 and 4.6 THz across the saddle)", "r²SCAN+rVV10": "4.3e8, 2.9e9, 2.6e10, 8.8e10", "PBEsol": "2.0e7, 2.5e8, 4.5e9, 2.3e10", "fastest_over_slowest": "22, 12, 5.8, 3.9"}, "exchange with a surface atom": {"prefactor": "6.4e12, 6.3e12, 6.2e12, 6.2e12 (assumed to be that for hopping in the easiest direction, so these rates may be tenfold off or more)", "note": "The barrier is under 3 kT from 25 °C in r²SCAN+rVV10 and PBEsol. The motion is then no longer by separate hops, and the rate is only a scale.", "r²SCAN+rVV10": "1.4e12, 1.9e12, 2.6e12, 3.2e12", "PBEsol": "4.9e12, 5.1e12, 5.3e12, 5.5e12", "fastest_over_slowest": "3.5, 2.7, 2, 1.7"}}, "routes_in_r²SCAN+rVV10": {"barrier for hopping, in the easiest direction": "Routes of this height span the whole plane. On the corrected potential one of them has 4 moves, of 1.6, 1.3, 1.6 and 1.1 Å, and advances by (2.8, -4.9) Å.", "barrier for exchange with a surface atom": "On the corrected potential the Ge atom that is pushed out ends 1.7 Å from where the adatom was."}, "sites_and_saddles_in_r²SCAN+rVV10": {"lowest site": {"place": "a bridge", "nearest_neighbours_A": "1 Ge at 2.27, 1 Al at 2.30, 1 Al at 2.50, 1 Al at 2.60", "height_over_the_clean_slab's_outermost_atom_A": 1.36, "most_displaced_atom_of_the_slab": "Ge, by 0.44 Å", "adatom's_Hirshfeld_moment_muB": 1.68, "cell's_moment_muB": 1.53, "change_in_the_work_function_eV": -0.1, "atoms_around_the_adatom_A": "Co 0.00 0.00 0.00; Ge 1.76 0.15 -1.44; Al -1.80 0.13 -1.43; Al -0.10 -2.16 -1.25; Al -0.11 2.30 -1.20; Al -0.10 -0.69 -3.68; Al 2.81 -2.38 -1.38; Al 2.82 2.62 -1.37; Al -3.01 -2.42 -1.40"}, "saddle of the hop": {"energy_over_the_lowest_site_eV": 0.247, "place": "0.2 Å from an fcc hollow (above no atom of the second layer)", "nearest_neighbours_A": "1 Al at 2.32, 1 Al at 2.35, 1 Ge at 2.39", "height_over_the_clean_slab's_outermost_atom_A": 1.54, "most_displaced_atom_of_the_slab": "Al, by 0.22 Å", "adatom's_Hirshfeld_moment_muB": 1.75, "cell's_moment_muB": 1.68, "change_in_the_work_function_eV": -0.17, "adatom's_rough_share_of_the_motion_along_the_path": 0.52, "atoms_around_the_adatom_A": "Co 0.00 0.00 0.00; Al 0.16 1.69 -1.58; Al -1.36 -1.08 -1.57; Ge 1.59 -1.04 -1.45; Al -2.62 1.41 -1.49; Al 2.95 1.47 -1.54; Al 0.14 -3.48 -1.56; Al -1.26 0.65 -3.86"}, "saddle of the exchange": {"energy_over_the_lowest_site_eV": 0.039, "nearest_neighbours_A": "1 Ge at 2.23, 1 Al at 2.24, 1 Al at 2.39, 1 Al at 2.56", "height_over_the_clean_slab's_outermost_atom_A": 1.23, "most_displaced_atom_of_the_slab": "Ge, by 0.46 Å", "adatom's_Hirshfeld_moment_muB": 1.29, "cell's_moment_muB": 1.22, "change_in_the_work_function_eV": -0.04, "adatom's_rough_share_of_the_motion_along_the_path": 0.55, "atoms_around_the_adatom_A": "Co 0.00 0.00 0.00; Ge 1.17 1.39 -1.29; Al -0.72 -1.70 -1.28; Al -1.89 0.95 -1.11; Al 1.98 -1.25 -1.03; Al -0.53 0.20 -3.51; Al -0.54 3.54 -1.22; Al -3.52 -1.44 -1.26; Al 3.82 1.08 -1.25"}, "end of the exchange": {"energy_over_the_lowest_site_eV": -2.152, "nearest_neighbours_A": "1 Ge at 2.34, 2 Al at 2.37, 2 Al at 2.38, 2 Al at 2.53, 1 Al at 2.56", "height_over_the_clean_slab's_outermost_atom_A": -0.55, "most_displaced_atom_of_the_slab": "Ge, by 1.55 Å, with its neighbours 1 Co at 2.34, 2 Al at 2.56 Å", "place": "in the place of the atom that it pushed out", "adatom's_Hirshfeld_moment_muB": 0.0, "change_in_the_work_function_eV": 0.04, "atoms_around_the_adatom_A": "Co 0.00 0.00 0.00; Ge 1.34 -0.77 1.75; Al -0.96 -1.10 -1.87; Al 0.47 1.38 -1.87; Al -0.96 2.13 0.47; Al -2.32 -0.24 0.48; Al 1.78 1.74 0.47; Al -0.62 -2.41 0.47; Al 1.80 -1.04 -1.49; Al -2.35 1.36 -1.81; Al 2.15 -2.92 0.62; Al 3.61 -0.40 0.62; Al 0.55 -3.54 -1.80; Al 3.34 1.30 -1.80"}, "other site 1": {"energy_over_the_lowest_site_eV": 0.069, "place": "a bridge", "nearest_neighbours_A": "2 Al at 2.27, 1 Al at 2.50, 1 Ge at 2.53", "height_over_the_clean_slab's_outermost_atom_A": 1.41, "most_displaced_atom_of_the_slab": "Ge, by 0.36 Å", "adatom's_Hirshfeld_moment_muB": 1.54, "cell's_moment_muB": 1.36, "change_in_the_work_function_eV": -0.11, "atoms_around_the_adatom_A": "Co 0.00 0.00 0.00; Al -0.83 -1.51 -1.48; Al 0.89 1.47 -1.48; Al -1.88 1.09 -1.25; Ge 1.94 -1.12 -1.17; Al -0.64 0.37 -3.73; Ge -3.62 -1.28 -1.44; Ge -0.70 3.78 -1.44; Al 0.77 -3.77 -1.43; Al 3.65 1.22 -1.43"}}, "in_the_other_searches": {"RPBE": {"lowest site": {"place": "0.2 Å from a bridge", "nearest_neighbours_A": "2 Al at 2.27, 1 Ge at 2.43, 1 Al at 2.43", "size_of_the_adatom's_moment_muB": 0.66}}}, "clean_surface": {"work_function_eV": {"r²SCAN+rVV10": 4.2, "PBEsol": 4.16, "RPBE": 4.0}}, "free_atom": {"moment_muB": {"r²SCAN+rVV10": 3.0, "PBEsol": 3.0, "RPBE": 3.0}}, "notes_on_the_results": {"doubts": ["The search met a structure in which the atom has gone beneath the surface, or displaced or reacted with its atoms, and which is 2.15 eV lower in r²SCAN+rVV10 and 2.02 eV lower in RPBE. So any barriers are those of a metastable adatom. In r²SCAN+rVV10 that structure is the exchange's end.", "The methods give the adatom unlike spins at its lowest site, with 1.7 μB in r²SCAN+rVV10, 0.0 μB in PBEsol and 0.7 μB in RPBE."]}, "run_times": ["r²SCAN+rVV10 relaxation of a bulk metal in our DFT code (1 atoms): 7 s on 8 vCPUs (AMD EPYC).", "r²SCAN+rVV10 relaxation of a clean slab in our DFT code (64 atoms): 89 s on 16 vCPUs (AMD EPYC).", "search for sites and paths on the learned potential PET-OMat-S v1.0.0 (65 atoms): 412 s on 8 vCPUs (AMD EPYC).", "r²SCAN+rVV10 single points that steer the search in our DFT code, 12 runs (65 atoms): 46 to 420 s each on 16 vCPUs (AMD EPYC, AMD EPYC 9755, Intel Xeon, Intel Xeon 6975P-C).", "search for sites and paths on the learned potential PET-OMat-S v1.0.0, corrected to the DFT points so far, 8 runs (65 atoms): 164 to 643 s each on 8 vCPUs (AMD EPYC, Intel Xeon).", "r²SCAN+rVV10 points that settle a minimum, and its search for lower states, in our DFT code, 3 runs (65 atoms): 209 to 460 s each on 16 vCPUs (AMD EPYC, Intel Xeon).", "r²SCAN+rVV10 points that settle a saddle, and its search for lower states, in our DFT code, 4 runs (65 atoms): 640 to 1,467 s each on 16 vCPUs (AMD EPYC, Intel Xeon).", "r²SCAN+rVV10 single point of a clean slab, with the search for lower states, in our DFT code (64 atoms): 270 s on 16 vCPUs (Intel Xeon).", "r²SCAN+rVV10 states of a free atom in our DFT code (1 atoms): 152 s on 8 vCPUs (AMD EPYC).", "r²SCAN+rVV10 single points for the adatom's vibrations in our DFT code, 2 runs (65 atoms): 651 to 659 s each on 16 vCPUs (AMD EPYC 9755).", "PBEsol relaxation of a bulk metal in our DFT code (1 atoms): 5 s on 8 vCPUs (AMD EPYC).", "PBEsol relaxation of a clean slab in our DFT code, 2 runs (64 atoms): 20 to 124 s each on 16 vCPUs (AMD EPYC, Intel Xeon).", "PBEsol single point of a clean slab, with the search for lower states, in our DFT code (64 atoms): 87 s on 16 vCPUs (AMD EPYC).", "PBEsol states of a free atom in our DFT code (1 atoms): 26 s on 8 vCPUs (AMD EPYC).", "PBEsol points that settle a minimum, and its search for lower states, in our DFT code, 2 runs (65 atoms): 185 to 298 s each on 16 vCPUs (AMD EPYC, Intel Xeon).", "PBEsol points that settle a saddle, and its search for lower states, in our DFT code, 4 runs (65 atoms): 218 to 719 s each on 16 vCPUs (AMD EPYC, Intel Xeon).", "RPBE relaxation of a bulk metal in our DFT code (1 atoms): 6 s on 8 vCPUs (AMD EPYC).", "RPBE relaxation of a clean slab in our DFT code, 2 runs (64 atoms): 28 to 67 s each on 16 vCPUs (AMD EPYC, Intel Xeon).", "RPBE single point of a clean slab, with the search for lower states, in our DFT code (64 atoms): 84 s on 16 vCPUs (AMD EPYC).", "RPBE states of a free atom in our DFT code (1 atoms): 30 s on 8 vCPUs (AMD EPYC).", "RPBE points that settle a minimum, and its search for lower states, in our DFT code, 3 runs (65 atoms): 81 to 210 s each on 16 vCPUs (AMD EPYC, Intel Xeon).", "RPBE points that settle a saddle, and its search for lower states, in our DFT code, 4 runs (65 atoms): 146 to 365 s each on 16 vCPUs (AMD EPYC, Intel Xeon).", "RPBE single points that steer the search in our DFT code (65 atoms): 25 s on 16 vCPUs (AMD EPYC 9755)."]}